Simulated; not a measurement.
{"fragment": "CH", "formula": "CH", "face": "D0₂₃-ZrAl₃(110)", "about": "Part of a network of reactions for the thermal atomic layer deposition of ZrAl3 on itself. The slab was cut from the crystal at rev-vdW-DF2's lattice (a = 4.007, c = 17.296 Å), and is 8.6 Å thick, with its lowest 57% of atoms held and Al outermost. In rev-vdW-DF2 it had the lowest surface energy of 26 endings of 5 low-index faces that aren't polar, each in its smallest cell, at chemical potentials midway between those of the film's equilibria with its two neighbouring solids. In rev-vdW-DF2's tests of this slab with Cl, CO and an adatom, a finer k-mesh than the energies' moved an energy of adsorption by up to 0.03 eV (1.9%), a wider cell (where the site was the same) by 0.01 eV (0.7%), and more held layers by 0.05 eV (3.6%), where the percentages are of those energies' mean size. The film is taken to be this form of the crystal, though it may grow in another, or be amorphous.", "method": "Plane-wave PAW DFT. rev-vdW-DF2 made the structures and vibrations, from starts that learned potentials proposed, and r²SCAN+rVV10, optB88-vdW and RPBE are single points on those structures. optB88-vdW is close kin to rev-vdW-DF2, so their agreement shows little, and RPBE has no dispersion, so it binds large fragments too weakly. A star marks what is adsorbed. Each fragment is alone in its cell on a clean face, where a film that grows is crowded and rough. Energies are electronic, with no zero-point energy unless they say so. The slab is Al66Zr18, with its lowest 48 atoms held, in a cell of 1.47 nm² by 22.5 Å, with a dipole correction. Its k-mesh is 2×2 shifted for structures and 3×3 shifted for energies, which are extrapolated from a Gaussian smearing of 0.2 eV. Each energy had a search for lower electronic states. rev-vdW-DF2's also tested for a magnet, and the other methods have spin only where it found one. Free molecules and solids were relaxed in rev-vdW-DF2 too, in cells and meshes of their own, and each method has one cutoff for them and the slab. Atoms count as bonded within 1.22 times the sum of their covalent radii plus 0.1 Å, and hollows of different stacking aren't told apart. Wavenumbers are with the slab held still, so by the reduced mass the stretch of a bond to one of its atoms is too low, by up to about half where that atom is much the lighter.", "search": "The learned potential PET-MAD relaxed 32 starts, which were made by docking it at random sites. It then tried 16 changes to the lowest. Another learned potential relaxed 48 more starts. DFT relaxed 4 of the proposed structures.", "known_errors": ["Against 9 binding energies of H, O and small molecules on Ru, Rh and Ir, derived from measurements, the mean absolute error was 0.33 eV (29% of the mean size) in rev-vdW-DF2, 0.49 (43%) in r²SCAN+rVV10, 0.33 (29%) in optB88-vdW and 0.29 (25%) in RPBE. In rev-vdW-DF2, all of them were too strong. RPBE's error is mostly that of NH₃ and two alkanes, which it binds too weakly or not at all. In rev-vdW-DF2, 7 differences between them of over 0.2 eV (0.61 on average) were 25% off, and 100% had the right sign. So rev-vdW-DF2 missed our pass mark (0.2 eV and 25%, with differences under 50% off and 85% right in sign). Trends between faces are barely tested. No measured case had a halogen, a precursor or a large ligand, or was on Mo or a compound.", "A random 75 early fragments were searched again, about three times as hard and from another seed. In rev-vdW-DF2 that found a state over 0.1 eV lower (3% of a mean formation energy) in 6 of them, by at most 0.8 eV. The larger ones among them had had about 50 to 65 starts on PET-MAD, where later ones have 112."], "formation_energy_eV": {"reaction": "CH4(g) → CH* + 1.5 H2(g)", "rev-vdW-DF2": 1.05, "r²SCAN+rVV10": 1.07, "optB88-vdW": 0.99, "RPBE": 1.43, "range": "0.44 eV, 39% of their mean size (0.08 eV without RPBE)", "signs": "agree"}, "in_rev-vdW-DF2": {"bonded": "C to 2 Al and 2 Zr", "bonds_to_the_slab_Å": {"C1–Al(s)": [1.89, 1.89], "C1–Zr(s)": [2.65, 2.66]}, "own_bonds_Å": {"C1–H2": 1.11}, "bader_charge_e": -1.95, "bader_charges_e": {"C1": -1.98, "H2": 0.03}, "work_function_eV": {"clean": 4.21, "with_it": 4.21}, "d_band_centre_of_the_bonded_atoms_when_clean_eV": 1.24, "largest_move_of_a_slab_atom_Å": 0.4, "wavenumbers_cm-1": "122 360 616 716 797 2910", "poses_and_their_eV_above_it_on_the_structures_mesh": [["C to 2 Al and 2 Zr", 0.0], ["C to 3 Al and 1 Zr", 0.29], ["C to 3 Al", 0.36], ["C to 2 Al and 1 Zr", 0.43]], "structure_Å": "C1 0.00 0.00 0.50; H2 -0.01 0.01 1.61; Zr(s) 1.37 -1.35 -1.33; Zr(s) -1.37 1.35 -1.33; Al(s) 1.28 1.30 -0.01; Al(s) -1.28 -1.30 -0.01"}, "run_times": ["a search for a fragment's poses with the learned potential PET-MAD (86 atoms): 81 s on 16 vCPUs (AMD EPYC).", "relaxations with a learned potential, and not DFT (86 atoms): 6 s on one shared H100.", "rev-vdW-DF2 relaxation of a slab, 5 runs (84 to 86 atoms): 34 to 183 s each on 16 vCPUs (AMD EPYC, Intel Xeon).", "rev-vdW-DF2 single point on a slab, with a search for lower electronic states, 3 runs (84 to 86 atoms): 20 to 657 s each on 16 vCPUs (AMD EPYC, Intel Xeon).", "r²SCAN+rVV10 single point on a slab, with a search for lower electronic states, 2 runs (84 to 86 atoms): 74 to 114 s each on 16 vCPUs (AMD EPYC).", "optB88-vdW single point on a slab, with a search for lower electronic states, 2 runs (84 to 86 atoms): 47 to 95 s each on 16 vCPUs (AMD EPYC, Intel Xeon).", "RPBE single point on a slab, with a search for lower electronic states, 2 runs (84 to 86 atoms): 25 to 202 s each on 16 vCPUs (AMD EPYC, Intel Xeon).", "rev-vdW-DF2 force constants of an adsorbate by finite differences in the DFT code (86 atoms): 1,044 s on 16 vCPUs (Intel Xeon)."]}